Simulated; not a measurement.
{"formula": "KBrF", "space_group": "I4/mmm", "property": "refractive index and optical absorption", "method": {"name": "r²SCAN+rVV10 by independent particles, moved to HSE06's gap, without excitons, local fields, phonons or spin–orbit coupling", "program": "dft", "known_error": "In our tests on 54 crystals with direct gaps over 1.2 eV, it missed the refractive index measured below the gap by 3% on average, while Abbe numbers were about a quarter too high, and absorption near the edge was often only half the measured."}, "notes": ["Local fields, which are strong in a molecule or a molecular ion, would lower the index most along its bonds, and can halve the birefringence.", "The onsets share the error of HSE06's gap. In our tests on 150 semiconductors to which it gave 1 to 4 eV, HSE06 missed the measured gap by 0.3 eV on average, and was up to about 1 eV too narrow in ionic ones.", "Coordinates of k are in the reciprocal axes of the conventional cell.", "The remaining notes are on the crystal's structure and ground state.", "The gap of a halide in r²SCAN+rVV10 is typically 25 to 35% too narrow, by our tests."], "structure": {"cell": {"a": 3.796, "c": 19.243}, "sites": [["K", "4e", 0, 0, 0.1755], ["Br", "4e", 0, 0, 0.4385], ["F", "4e", 0, 0, 0.3098]], "relaxed_in": "r²SCAN+rVV10", "starting_structure": "a calculated one, made by putting other elements into a structure from the Materials Project or the Crystallography Open Database and relaxing it with the learned potential PET-OMat"}, "values": {"refractive_index_at_long_wavelengths": 1.74, "electronic_permittivity": 3.11, "refractive_index_at_589_nm": 1.79, "refractive_index_at_589_nm_by_polarisation": {"across c": 1.54, "along c": 2.28}, "birefringence_at_long_wavelengths": 0.626, "birefringence_at_589_nm": 0.733, "abbe_number": 20, "onset_of_direct_absorption_at_1_per_μm_eV": 4.66, "onset_above_band_gap_eV": 1.48, "onset_of_direct_absorption_at_10_per_μm_eV": 4.78, "direct_absorption_at_589_nm_per_μm": 0, "efficiency_of_an_ideal_solar_cell_0.5_μm_thick_by_direct_absorption_percent": 0.5}, "ground_state": {"method": "r²SCAN+rVV10", "program": "dft", "energy_above_hull_meV_per_atom": 0, "magnetic_order": "none"}, "notes_on_the_results": {"notes": ["Every transition is moved up by 0.99 eV, which makes the least direct gap 3.37 eV, as in HSE06. The band gap in HSE06 is 3.19 eV, and without phonons nothing is absorbed between the two.", "The transition across r²SCAN+rVV10's least direct gap, at the zone-boundary point k = (0, 0, 1), is weak: its Kane energy 2|p|²/m is 0.04 eV, as a mean over polarisations (0.06 across c and 0.00 along c). That is summed over the 2 transitions within about 0.03 eV of the lowest. The first transition at that point whose mean Kane energy is 1 eV or more lies 1.31 eV higher.", "Direct absorption that is under 1 per μm, but can still matter in a thick piece, begins at the least direct gap of 3.37 eV.", "Some polarisation reaches 1 per μm at 3.60 eV, and each has done so by 4.65 eV. But they don't all reach it at once until 5.33 eV. By axis, it is first reached at 3.60 eV across c and 4.65 eV along c.", "Up to 10 eV, the mean ε₂, smoothed by 0.1 eV, has peaks of 18 at 5.2 eV and 3.1 at 8.6 eV.", "The mean indices, the absorption, its onsets and the efficiency are from n and k averaged over the three principal polarisations, whose permittivities are the eigenvalues of the complex tensor. The electronic permittivity is the mean of those eigenvalues in the static limit, and so needn't be the mean index squared.", "Sunlight (AM1.5G) offers 1.1 mA/cm² above the band gap of 3.19 eV, of which a film 500 nm thick on a mirror, with no reflection at its front, absorbs 0.2 by direct transitions. With only the radiative loss of a perfect absorber with that gap, a film's efficiency would be 0.5%.", "At photon energies where a polarisation has a negative ε₁ and an ε₂ under 0.05, it reflects light and hardly absorbs it, so its k counts as zero in the absorption, the onsets and the efficiency."]}, "run_times": {"this_property": ["HSE06 single point (6 atoms, 72 k-points): 7 s on 16 vCPUs (AMD EPYC).", "r²SCAN+rVV10 single point with independent-particle optics (6 atoms, 128 k-points, 64-point k-mesh for the optics, 50 bands, k·p interpolation between the k-points): 23 s on 4 vCPUs (AMD EPYC).", "r²SCAN+rVV10 single point with independent-particle optics (6 atoms, 128 k-points, 1 k-point for the optics, 11 empty bands): 8 s on 4 vCPUs (AMD EPYC).", "Together these used 3.9 vCPU-minutes."]}}